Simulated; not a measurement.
{"formula": "Bi2MoO6", "space_group": "Pbca", "property": "Bader charges", "method": {"name": "r²SCAN, with Bader's analysis of the density", "program": "our DFT code", "known_error": "In our tests on over 100 crystals, our DFT code's and VASP's mean charges of an element differed by 0.01 e in the median, and by about 0.3 e at most, in perchlorates, where our DFT code's match a calculation with all the electrons."}, "notes": ["Sites are numbered by element in the order of the structure's list, and are given only where an element's atoms differ by 0.05 e or more.", "A Bader charge is not an oxidation state: in a salt it's usually smaller, and in an alloy it also counts how the atoms share the space.", "Our own script averages the atoms' charges, and gives any maximum of the density on a bond between two like atoms of a non-metal or metalloid to those atoms.", "The values leave out spin–orbit coupling.", "The remaining notes are on the crystal's structure and ground state.", "A real form can lie above another if it is made at high pressure or temperature. DFT can also misrank two forms, as r²SCAN puts rutile above anatase, and hcp Co above bcc."], "caution": "The crystal's structure or ground state is in some doubt; see the notes after the results.", "structure": {"cell": {"a": 5.352, "b": 16.7, "c": 5.354}, "sites": [["Bi", "8c", 0.033, 0.1725, 0.4792], ["Mo", "4a", 0, 0, 0], ["O", "8c", 0.0112, 0.61, 0.4302], ["O", "8c", 0.2143, 0.5166, 0.7861], ["O", "8c", 0.2284, 0.7502, 0.7439]], "relaxed_in": "r²SCAN", "starting_structure": "a calculated one from the Materials Project"}, "values": {"mean_charges_e": {"Bi": 2.01, "Mo": 2.9, "O": -1.15}, "charges_of_unlike_sites_e": {"O1": -1.13, "O2": -1.1, "O3": -1.23}, "mean_basin_volumes_Å3": {"Bi": 17.9, "Mo": 8.5, "O": 12.6}}, "ground_state": {"method": "r²SCAN", "program": "our DFT code", "energy_above_hull_meV_per_atom": 57, "magnetic_order": "none"}, "notes_on_the_results": {"notes": ["The remaining notes are on the crystal's structure and ground state.", "The crystal lies 57 meV per atom above another structure of this formula, a measured one (COD 9011351) in space group Pca2_1.", "The ground state's band edges weren't searched for again with spin–orbit coupling, so its gap with that may be too wide.", "In r²SCAN, a gap as narrow as this crystal's is often half the real one, or less."]}, "run_times": {"this_property": ["Our DFT code, r²SCAN single point with Bader charges (36 atoms, 100 k-points): 25 s on 16 vCPUs (AMD EPYC)."]}}